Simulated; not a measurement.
{"fragment": "C2H5", "formula": "C2H5", "face": "Ti₅Si₃(0001)", "about": "Part of a network of reactions for the thermal atomic layer deposition of Ti5Si3 on itself. The slab was cut from the crystal at rev-vdW-DF2's lattice (a = 7.444, c = 5.105 Å), and is 7.7 Å thick, with its lowest 53% of atoms held and Si and Ti outermost. In rev-vdW-DF2 it had the lowest surface energy of 13 endings of 3 low-index faces that aren't polar, each in its smallest cell, at chemical potentials midway between those of the film's equilibria with its two neighbouring solids. It's a magnet in rev-vdW-DF2, with up to 0.3 μB on an atom, and the learned potentials that proposed its structures take no spin. In rev-vdW-DF2's tests of this slab with Cl, CO and an adatom, a finer k-mesh than the energies' moved an energy of adsorption by up to 0.005 eV (0.2%), and more held layers by 0.08 eV (3.8%), where the percentages are of those energies' mean size. The moments lie in the slab's held underside, and the calculated crystal has none. They vary by a few μB a cell with the method and the k-mesh, at little cost in energy. r²SCAN+rVV10 would make the clean slab a stronger magnet, and 10 meV an atom lower than without spin, but that state isn't used.", "method": "Plane-wave PAW DFT. rev-vdW-DF2 made the structures and vibrations, from starts that learned potentials proposed, and r²SCAN+rVV10, optB88-vdW and RPBE are single points on those structures. optB88-vdW is close kin to rev-vdW-DF2, so their agreement shows little, and RPBE has no dispersion, so it binds large fragments too weakly. A star marks what is adsorbed. Each fragment is alone in its cell on a clean face, where a film that grows is crowded and rough. Energies are electronic, with no zero-point energy unless they say so. The slab is Ti54Si36, with its lowest 48 atoms held, in a cell of 1.44 nm² by 25 Å, with a dipole correction. Its k-mesh is 2×2 shifted for structures and 3×3 shifted for energies, which are extrapolated from a Gaussian smearing of 0.2 eV. Each energy had a search for lower electronic states. rev-vdW-DF2's also tested for a magnet, and the other methods have spin only where it found one. Free molecules and solids were relaxed in rev-vdW-DF2 too, in cells and meshes of their own, and each method has one cutoff for them and the slab. Atoms count as bonded within 1.22 times the sum of their covalent radii plus 0.1 Å, and hollows of different stacking aren't told apart. Wavenumbers are with the slab held still, so by the reduced mass the stretch of a bond to one of its atoms is too low, by up to about half where that atom is much the lighter.", "search": "The learned potential PET-MAD relaxed 40 starts, which were made by docking it at random sites. It then tried 16 changes to the lowest. Another learned potential relaxed 96 more starts. DFT relaxed 2 of the proposed structures.", "known_errors": ["Against 9 binding energies of H, O and small molecules on Ru, Rh and Ir, derived from measurements, the mean absolute error was 0.33 eV (29% of the mean size) in rev-vdW-DF2, 0.49 (43%) in r²SCAN+rVV10, 0.33 (29%) in optB88-vdW and 0.29 (25%) in RPBE. In rev-vdW-DF2, all of them were too strong. RPBE's error is mostly that of NH₃ and two alkanes, which it binds too weakly or not at all. In rev-vdW-DF2, 7 differences between them of over 0.2 eV (0.61 on average) were 25% off, and 100% had the right sign. So rev-vdW-DF2 missed our pass mark (0.2 eV and 25%, with differences under 50% off and 85% right in sign). Trends between faces are barely tested. No measured case had a halogen, a precursor or a large ligand, or was on Mo or a compound.", "A random 75 early fragments were searched again, about three times as hard and from another seed. In rev-vdW-DF2 that found a state over 0.1 eV lower (3% of a mean formation energy) in 6 of them, by at most 0.8 eV. The larger ones among them had had about 50 to 65 starts on PET-MAD, where later ones have 112."], "first_starts_that_became_something_else_on_PET-MAD": {"C2H4* + H*": 1}, "formation_energy_eV": {"reaction": "2 CH4(g) → C2H5* + 1.5 H2(g)", "rev-vdW-DF2": -0.22, "r²SCAN+rVV10": -0.18, "optB88-vdW": -0.16, "RPBE": 0.78, "range": "1.00 eV, 299% of their mean size (0.06 eV without RPBE)", "signs": "differ, but only by RPBE's"}, "in_rev-vdW-DF2": {"bonded": "C to 3 Ti; H to 1 Ti (×3); C to 1 Ti", "bonds_to_the_slab_Å": {"C1–Ti(s)": [2.33, 2.4, 2.4], "H2–Ti(s)": [2.09], "H3–Ti(s)": [2.09], "C4–Ti(s)": [2.49], "H5–Ti(s)": [2.01]}, "own_bonds_Å": {"C1–H2": 1.13, "C1–H3": 1.13, "C1–C4": 1.54, "C4–H5": 1.14, "C4–H6": 1.1, "C4–H7": 1.1}, "bader_charge_e": "not given, as its basins were doubtful", "work_function_eV": {"clean": 4.54, "with_it": 4.2}, "d_band_centre_of_the_bonded_atoms_when_clean_eV": 0.95, "moment_of_the_cell_μB": {"clean": 2.07, "with_it": 3.56}, "largest_move_of_a_slab_atom_Å": 0.14, "wavenumbers_cm-1": "127 150 190 303 316 421 656 929 957 1046 1184 1204 1321 1347 1396 1542 2556 2610 2619 2975 3033", "poses_and_their_eV_above_it_on_the_structures_mesh": [["C to 3 Ti; H to 1 Ti (×3); C to 1 Ti", 0.0], ["C to 1 Si and 2 Ti; H to 1 Ti (×2)", 0.95]], "structure_Å": "C1 0.00 0.00 1.41; H2 0.87 0.62 1.77; H3 -0.87 0.63 1.76; C4 0.00 -1.26 2.31; H5 0.00 -2.28 1.80; H6 0.90 -1.31 2.94; H7 -0.90 -1.31 2.93; Ti(s) 0.00 -1.74 -0.14; Ti(s) -1.54 0.88 -0.20; Ti(s) 1.54 0.88 -0.20"}, "doubts": ["Some of these results are doubtful; see the notes after them."], "notes_on_the_results": {"doubts": ["It has no spin in r²SCAN+rVV10, which would make the slab a stronger magnet. Its energy includes rev-vdW-DF2's change with spin less the clean slab's, of -0.03 eV.", "It had the program's warning on its electronic state: changed order, unconfirmed state."]}, "run_times": ["a search for a fragment's poses with the learned potential PET-MAD (97 atoms): 242 s on 16 vCPUs (Intel Xeon).", "relaxations with a learned potential, and not DFT (97 atoms): 23 s on one shared H100.", "rev-vdW-DF2 relaxation of a slab, 3 runs (90 to 97 atoms): 360 to 1,019 s each on 16 vCPUs (AMD EPYC, Intel Xeon).", "rev-vdW-DF2 single point on a slab, with a search for lower electronic states, 5 runs (90 to 97 atoms): 38 to 9,352 s each on 16 vCPUs (AMD EPYC, Intel Xeon).", "r²SCAN+rVV10 single point on a slab, with a search for lower electronic states, 2 runs (90 to 97 atoms): 158 to 334 s each on 16 vCPUs (AMD EPYC, Intel Xeon).", "optB88-vdW single point on a slab, with a search for lower electronic states, 2 runs (90 to 97 atoms): 568 to 889 s each on 16 vCPUs (AMD EPYC).", "RPBE single point on a slab, with a search for lower electronic states, 2 runs (90 to 97 atoms): 799 to 1,175 s each on 16 vCPUs (AMD EPYC).", "rev-vdW-DF2 force constants of an adsorbate by finite differences in the DFT code, 2 runs (97 atoms): 805 to 966 s each on 16 vCPUs (AMD EPYC)."]}